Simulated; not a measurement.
{"film": "amorphous In–Ga–Zn oxide (In:Ga:Zn = 5:1:6)", "defect": "an oxygen vacancy", "method": "Plane-wave PAW DFT in VASP 6.6.1, with the potentials In_d, Ga_d_GW, Zn, O and H, at 450 eV, in a periodic amorphous cell of about 72 metal atoms, made self-consistent at the one k-point (¼, ¼, ¼). Each run begins with a rough one in PBEsol, which in a charged cell gives a BRMIX warning, as it starts from neutral atoms. Every run is a single point at a structure that r²SCAN relaxed in our DFT code, in a cell that a learned potential had quenched. A defect's structure is a minimum from a search about one site. It needn't be the lowest there, nor its charge the stable one. The cell has one defect for about 100 O, and a uniform background cancels any charge. Its O are matched to the perfect film's by the least movement, which also names any vacant site, and a distance from the defect is from the nearest of that site and its H. The O K edge is the absorption of X-rays by one O's 1s electron, in the dipole approximation, as the mean of three polarisations. The cell is made self-consistent, without spin, with a whole 1s electron or half of one taken from that O and from the cell, in the meta-GGA r²SCAN or LAK. With that density held, the empty levels are found at four special k-points. A line's energy is its level, plus the cost in total energy of the whole hole in the same functional, plus one constant for each method, which puts crystalline ZnO's highest peak at 537.6 eV, the median of seven published spectra, which span 1.1 eV. Lines are Gaussians, 1 eV wide at half height, and there are no vibrations or excitations of a second electron. Everything is for 528 to 548 eV. The edge is where the cross-section first reaches 0.25 Mb, the mean energy is weighted by it, and a peak is a maximum that stands out by 3% of the highest. An initial-state shift is the depth of r²SCAN's 1s level with no hole, less the mean in the perfect cell. For that, the levels of the half of the atoms that lie furthest from the defect are aligned with the perfect cell's. The O is the hydroxyl's, or at a vacancy the one within 4 Å whose level the vacancy changes most, up or down. It's compared with the O at the same site of the perfect film. A film's spectrum would be the mean over all its O. The initial-state shifts aren't corrected for the charged defect's periodic images or background. In, Ga and Zn count as bonded to O within 2.65, 2.35 and 2.5 Å, and to H within 2.45, 2.2 and 2.25, and H to O within 1.3.", "film's_making": "The film is modelled by 7 cubic, periodic and stoichiometric cells of 162 atoms, with no surface and no hydrogen of their own. A learned potential cooled each from a melt, at 10 K/ps from 1,900 to 700 K, at no pressure. 1 more of this film's cells was dropped for beginning to crystallise. r²SCAN relaxed the cells to zero pressure, though a cube keeps a shear stress of about 1 GPa, and aged them: it put a vacancy (neutral, and +2) or a proton at each O, or a hydride beside each metal atom, relaxed, undid that and relaxed again, and kept any form that was over 0.04 eV lower with no O–O or metal–metal bond. A wider search can still find lower ones. A sputtered or ALD film isn't made so, and its structure may differ.", "known_errors": "At three sites in r²SCAN with a whole hole, a 3×3×3 mesh in place of the four k-points changed the cross-section by 1% on average, and moved the edge and peaks by at most 0.1 eV, though a faint peak can come or go. No larger cell was tried, and no second code has repeated a spectrum.", "lab_check": "Six measured peaks of crystalline β-Ga₂O₃, In₂O₃ and Mg(OH)₂ were compared with our nearest ones. On the scale that we had fixed beforehand, from the highest peaks of ZnO and MgO, r²SCAN's with a whole hole were 1.0 eV off on average, or 30% of the peaks' spacing, which misses our bar of 15%. That matched different peaks of MgO, so after seeing the spectra we set the scale here on ZnO alone. On it the miss is 0.5 eV (15%) with a whole hole in either functional, which is no fresh test. Half a hole does as well on the oxides, but gives no separate first peak in the hydroxide. The heights weren't checked, and we found no measured spectrum of a film like these or of a defect.", "series": "O K edges: oxygen vacancies in amorphous In–Ga–Zn oxide (In:Ga:Zn = 5:1:6)", "cell": {"name": "cell 1, site 138", "atoms_with_no_defect": "In30 Ga6 Zn36 O90", "side_Å": 12.66, "film's_density_g/cm³": 6.14}, "charge": "+2", "metals_about_the_vacant_site_in_the_perfect_film": "In4", "atoms_within_4_Å_of_the_defect_or_described_below,_by_their_numbers_in_this_cell,_xyz_in_Å": "the vacant site: 0.00 0.00 0.00; In 7: 1.30 -1.11 -0.31; O 125: -0.93 -1.37 0.63; O 73: -0.02 -0.58 -1.90; In 20: -1.94 -0.16 -0.82; O 119: 1.90 1.09 -0.53; In 4: -0.61 0.00 2.17; O 139: -1.93 1.10 0.96; In 12: 0.46 1.51 -1.98; O 144: -1.60 1.79 -1.55; O 130: 1.04 1.07 2.72; O 116: 2.41 -1.35 1.43; Zn 49: -1.47 2.87 0.33; O 138: 1.28 -3.27 -0.57; Zn 55: 2.93 0.29 2.28; Zn 54: 1.50 2.90 1.97; Zn 46: -0.62 -2.09 -3.13; O 80: 3.30 -1.47 -1.31; O 124: -1.66 -3.04 -1.86; In 14: -1.90 -3.24 1.33; O 76: -0.05 -3.08 2.54", "about_this_form": ["The film doesn't go back once this defect is undone, so its changes include a lasting rearrangement."], "O": "atom 125", "is": "the most changed O within 4 Å", "neighbours_(and_how_many_O_each_metal_has)": "In at 2.09 Å (4 O), In at 2.15 Å (5 O), In at 2.21 Å (5 O), In at 2.44 Å (6 O)", "from_the_defect_Å": 1.77, "in_the_perfect_film": "In at 2.10 Å (5 O), In at 2.10 Å (5 O), In at 2.19 Å (5 O), In at 2.60 Å (6 O)", "moved_from_there_Å": 1.38, "initial-state_shift_in_r²SCAN_eV": 0.6, "of_which_the_change_from_the_perfect_film_eV": 0.77, "absorption_in_the_perfect_film": {"cross-section_in_Mb_at_every_0.5_eV_from_528_eV": {"r²SCAN, whole hole": "0.00 0.00 0.00 0.00 0.01 0.04 0.13 0.34 0.69 1.04 1.14 0.93 0.67 0.48 0.39 0.33 0.33 0.43 0.60 0.75 0.82 0.78 0.79 0.82 0.72 0.59 0.47 0.39 0.39 0.45 0.47 0.42 0.36 0.34 0.33 0.34 0.34 0.34 0.34 0.35 0.35", "r²SCAN, half a hole": "0.00 0.00 0.00 0.01 0.04 0.09 0.20 0.39 0.71 1.08 1.24 1.12 0.83 0.58 0.43 0.36 0.40 0.53 0.70 0.84 0.85 0.81 0.89 0.98 0.96 0.79 0.59 0.52 0.55 0.60 0.55 0.48 0.43 0.39 0.39 0.40 0.39 0.39 0.40 0.39 0.37", "LAK, whole hole": "0.00 0.00 0.00 0.00 0.01 0.05 0.16 0.38 0.72 1.04 1.09 0.89 0.64 0.45 0.37 0.31 0.32 0.42 0.59 0.74 0.80 0.74 0.75 0.78 0.69 0.58 0.47 0.38 0.38 0.43 0.47 0.42 0.37 0.34 0.33 0.33 0.33 0.33 0.34 0.35 0.34"}, "peaks_in_eV_(and_Mb)": {"r²SCAN, whole hole": "532.8 (1.15), 538.0 (0.82), 539.3 (0.82), 542.9 (0.48)", "r²SCAN, half a hole": "533.0 (1.24), 537.7 (0.87), 539.7 (0.99), 542.5 (0.60)", "LAK, whole hole": "532.8 (1.11), 537.9 (0.80), 539.4 (0.78), 542.9 (0.47)"}, "edge_eV": {"r²SCAN, whole hole": 531.32, "r²SCAN, half a hole": 531.16, "LAK, whole hole": 531.25}, "mean_energy_eV": {"r²SCAN, whole hole": 538.41, "r²SCAN, half a hole": 538.5, "LAK, whole hole": 538.4}}, "absorption_with_the_defect": {"cross-section_in_Mb_at_every_0.5_eV_from_528_eV": {"r²SCAN, whole hole": "0.00 0.00 0.00 0.00 0.02 0.09 0.19 0.38 0.80 1.15 1.18 0.94 0.72 0.59 0.50 0.52 0.52 0.47 0.50 0.58 0.54 0.48 0.49 0.53 0.52 0.49 0.45 0.41 0.38 0.39 0.43 0.45 0.46 0.47 0.45 0.39 0.33 0.34 0.36 0.39 0.42", "r²SCAN, half a hole": "0.00 0.00 0.00 0.01 0.04 0.13 0.25 0.47 0.82 1.21 1.28 1.09 0.93 0.76 0.71 0.70 0.61 0.57 0.66 0.67 0.60 0.61 0.64 0.62 0.59 0.55 0.52 0.46 0.46 0.50 0.52 0.53 0.53 0.52 0.48 0.40 0.38 0.39 0.43 0.45 0.45", "LAK, whole hole": "0.00 0.00 0.00 0.00 0.03 0.11 0.20 0.43 0.86 1.12 1.10 0.88 0.70 0.57 0.48 0.50 0.50 0.46 0.50 0.56 0.51 0.44 0.45 0.49 0.51 0.48 0.44 0.41 0.38 0.38 0.43 0.45 0.46 0.45 0.43 0.38 0.32 0.32 0.35 0.39 0.42"}, "peaks_in_eV_(and_Mb)": {"r²SCAN, whole hole": "532.8 (1.21), 535.7 (0.53), 537.6 (0.58), 539.7 (0.53), 544.5 (0.47)", "r²SCAN, half a hole": "532.8 (1.31), 537.3 (0.68), 539.0 (0.64), 544.2 (0.53)", "LAK, whole hole": "532.7 (1.14), 537.5 (0.57), 539.9 (0.51), 544.1 (0.46)"}, "edge_eV": {"r²SCAN, whole hole": 531.22, "r²SCAN, half a hole": 530.98, "LAK, whole hole": 531.17}, "mean_energy_eV": {"r²SCAN, whole hole": 538.28, "r²SCAN, half a hole": 538.22, "LAK, whole hole": 538.24}}, "change_from_the_perfect_film_eV": {"edge": {"r²SCAN, whole hole": -0.1, "r²SCAN, half a hole": -0.18, "LAK, whole hole": -0.08}, "mean energy": {"r²SCAN, whole hole": -0.13, "r²SCAN, half a hole": -0.28, "LAK, whole hole": -0.16}}, "run_times": ["r²SCAN ground state, with core levels and field gradients, in VASP, 2 runs (161 to 162 atoms): 659 to 756 s each on 16 vCPUs (AMD EPYC).", "r²SCAN single point with a core hole, and its absorption at that density, in VASP, 2 runs (161 to 162 atoms): 1,584 to 2,597 s each on 16 vCPUs (AMD EPYC, Intel Xeon).", "r²SCAN single point with half a core hole, and its absorption at that density, in VASP, 2 runs (161 to 162 atoms): 2,267 to 2,640 s each on 16 vCPUs (AMD EPYC, Intel Xeon).", "LAK single point with a core hole, and its absorption at that density, in VASP, 2 runs (161 to 162 atoms): 2,183 to 2,817 s each on 16 vCPUs (AMD EPYC, Intel Xeon).", "LAK ground state, with core levels and field gradients, in VASP, 2 runs (161 to 162 atoms): 500 to 704 s each on 16 vCPUs (AMD EPYC, Intel Xeon)."]}